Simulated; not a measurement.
{"material": "Hf0.5Zr0.5O2 with Sr on 6.25% of the cation sites and W on 6.25% of the cation sites, stress-free", "series": ["Hf0.5Zr0.5O2 with 2 X on cation sites and 2 W on cation sites, in a cell of 32 formula units, stress-free: the element X changes", "Hf0.5Zr0.5O2 with n Sr on cation sites and n W on cation sites, in a cell of 32 formula units, stress-free: the number n changes", "Fluorite oxides with 2 Sr on cation sites and 2 W on cation sites, in a cell of 32 formula units, stress-free: the host changes"], "method": "Plane-wave PAW DFT in our DFT code, with static nuclei, in a neutral periodic cell of 32 formula units, Hf14Zr14Sr2W2O64. Structures were searched with the learned potential PET-MAD, which also proposed the steps, and relaxed on r²SCAN+rVV10's forces at the k-point (¼, ¼, ¼). Values in r²SCAN, PBEsol and LDA are each relaxed again in that functional, on its own lattice, and HSE06's are single points on the r²SCAN+rVV10 structures. Energies, gaps and charges are taken on four k-points that include Γ, after a search for lower electronic states, which also tries spin in the main method, and in the others if the gap is narrow. A gap is between the last filled and the first empty level there, a defect's included. The smooth cutoff is centred at 570 eV, or 510 eV in HSE06. The cell's edges are free and its angles held, but for the monoclinic phase's own. The polar phase's long axis is a, its polar and spacer layers alternate along b, and its polar axis is c. Space groups are those of the pure oxides. Each phase was tested for a plateau by relaxing its atoms further, towards 0.001 eV/Å, and then its cell if they moved, and any fall of over 0.5 meV per formula unit was kept. The cations are in one fixed quasi-random arrangement. Coordinations are Hoppe's effective ones, with their weighted bond lengths. The search for the tetragonal phase leans against forms in which Hf and Zr lose their eighth bond, and of two searches for a sevenfold phase, one that keeps it whole is preferred to one that half collapses. Two cells' levels are lined up by the mean electrostatic potential at their O atoms. There is no vibrational, surface or interface energy.", "known_errors": ["The checks against measurements give mean differences, for r²SCAN+rVV10 unless another method is named. Our marks were set beforehand. A value's is in brackets, and changes between compositions or stresses have to be within 50% of their size, with 80% going the right way.", "The polar phase's lattice constants, against measured ones of HfO2 with Ce, Y or Zr and of ZrO2: 0.6% off on 16 values (mark 1%). This met our marks.", "The HSE06 gap, against a film of Hf0.5Zr0.5O2: 6% too high on 1 value (mark 10%). This met our marks.", "The tetragonal phase's energy over the monoclinic's at 0 K, against the heats of that change in hot HfO2 and ZrO2: 28% too high on 2 values (mark 30%); the change is 98% off. This missed our marks.", "Whether the dopants with which one lab found a high remanent polarisation (Y, La, Sr, Ba, Nd, Sm and Er) favour polar over monoclinic HfO2, at 6.25%, more than those with a low one (Al, Ga, In, Mg, Co and Ni): 42 of 42 pairs go the right way. This met our marks. The order within either group wasn't tested.", "Which way HfO2's phases move with more Y, Sr, Ba, Mg or Ce, against experiment: 5 of 6 go the right way. This met our marks. The wrong one is Mg's.", "Other dopants weren't checked, nor the effects of vacancies or strain.", "VASP's r²SCAN+rVV10 differs by 6% on 23 energies (of 36 meV per formula unit on average).", "In undoped crystals, on 33 energies (of 47 meV per formula unit on average), the differences from the RPA are 6% for r²SCAN+rVV10, 33% for r²SCAN, 13% for PBEsol, 35% for LDA and 50% for HSE06.", "A doped cell's stress-free phases are searched twice, the second time harder. So a lower form may remain.", "Another quasi-random arrangement of the dopants changed 84 energies between phases by 24% on average, and 28 meV per formula unit at most."], "doubts": ["Some of these results are doubtful; see the notes after them."], "energy_over_the_polar_phase_meV_per_formula_unit": {"monoclinic (P2₁/c)": {"r²SCAN+rVV10": -19.3, "r²SCAN": -35.1, "PBEsol": -37.1, "LDA": -25.0, "HSE06": -44.2, "methods_agree_on_the_sign": "yes"}, "antipolar orthorhombic (Pbca)": {"r²SCAN+rVV10": -15.1, "r²SCAN": -10.2, "PBEsol": -12.2, "LDA": -14.9, "HSE06": -7.1, "methods_agree_on_the_sign": "yes"}, "tetragonal (P4₂/nmc)": {"r²SCAN+rVV10": -6.8, "r²SCAN": -9.9, "PBEsol": -3.6, "LDA": -7.1, "HSE06": -13.1, "methods_agree_on_the_sign": "yes"}}, "lowest_of_these": {"r²SCAN+rVV10": "monoclinic", "r²SCAN": "monoclinic", "PBEsol": "monoclinic", "LDA": "monoclinic", "HSE06": "monoclinic"}, "r²SCAN+rVV10_over_the_polar_phase_in_two_other_quasi_random_arrangements_searched_once_meV_per_formula_unit": [{"monoclinic": -34.4, "antipolar": -19.5}, {"monoclinic": -13.3, "antipolar": -17.1, "tetragonal": 2.1, "Pbcn": 24.7}], "changes": {"from": "Hf0.5Zr0.5O2, stress-free", "the monoclinic (P2₁/c) phase's energy over the polar phase's, in meV per formula unit": {"r²SCAN+rVV10": 19.6, "r²SCAN": 20.6, "PBEsol": 19.3, "LDA": 19.2, "HSE06": 21.4, "methods_agree_on_the_sign": "yes"}, "the antipolar orthorhombic (Pbca) phase's energy over the polar phase's, in meV per formula unit": {"r²SCAN+rVV10": 1.7, "r²SCAN": 2.8, "PBEsol": 1.8, "LDA": 1.0, "HSE06": 3.4, "methods_agree_on_the_sign": "too close to tell"}, "the tetragonal (P4₂/nmc) phase's energy over the polar phase's, in meV per formula unit": {"r²SCAN+rVV10": -60.7, "r²SCAN": -66.3, "PBEsol": -54.1, "LDA": -46.3, "HSE06": -67.3, "methods_agree_on_the_sign": "yes"}, "the polar phase's gap, in eV": {"r²SCAN+rVV10": -1.63, "r²SCAN": -1.6, "PBEsol": -1.45, "LDA": -1.5, "HSE06": -1.72, "methods_agree_on_the_sign": "yes"}, "the polar phase's last filled and first empty levels, in eV": {"HSE06": [0.1, -1.62]}}, "phases": {"polar orthorhombic (Pca2₁)": {"search": "PET-MAD relaxed 51 starts, of which 51 kept this phase, and r²SCAN+rVV10 refined 3.", "r²SCAN+rVV10": {"a_b_c_A": [5.266, 5.071, 5.094], "volume_per_cation_site_A3": 34.02, "by_element": {"Sr": {"coordination": 6.8, "bond_A": 2.389, "bader_charge_e": 1.59}, "Hf": {"coordination": 6.6, "bond_A": 2.129, "bader_charge_e": 2.73}, "Zr": {"coordination": 6.6, "bond_A": 2.143, "bader_charge_e": 2.69}, "W": {"coordination": 6.1, "bond_A": 1.964, "bader_charge_e": 3.13}, "O": {"coordination": 3.2, "bond_A": 2.121, "bader_charge_e": -1.33}}, "mean_anion_shifts_from_fluorite_A": {"tetragonal_along_a": 0.352, "polar_along_c": 0.276, "antipolar_along_c": 0.269}, "rms_shift_from_the_pure_phase_A": 0.13}, "r²SCAN": {"a_b_c_A": [5.288, 5.084, 5.11]}, "PBEsol": {"a_b_c_A": [5.258, 5.066, 5.089]}, "LDA": {"a_b_c_A": [5.208, 5.027, 5.045]}, "gap_eV": {"r²SCAN+rVV10": 2.95, "r²SCAN": 2.98, "PBEsol": 2.58, "LDA": 2.55, "HSE06": 4.0}}, "monoclinic (P2₁/c)": {"search": "PET-MAD relaxed 51 starts, of which 51 kept this phase, and r²SCAN+rVV10 refined 3.", "r²SCAN+rVV10": {"a_b_c_A": [5.281, 5.136, 5.234], "angles_deg": [90.0, 90.0, 98.9], "volume_per_cation_site_A3": 35.06, "by_element": {"Sr": {"coordination": 6.7, "bond_A": 2.371, "bader_charge_e": 1.58}, "Hf": {"coordination": 6.6, "bond_A": 2.126, "bader_charge_e": 2.72}, "Zr": {"coordination": 6.6, "bond_A": 2.14, "bader_charge_e": 2.68}, "W": {"coordination": 6.2, "bond_A": 1.968, "bader_charge_e": 3.13}, "O": {"coordination": 3.2, "bond_A": 2.122, "bader_charge_e": -1.33}}}, "r²SCAN": {"a_b_c_A": [5.342, 5.164, 5.219], "angles_deg": [90.0, 90.0, 99.2]}, "PBEsol": {"a_b_c_A": [5.297, 5.141, 5.217], "angles_deg": [90.0, 90.0, 99.4]}, "LDA": {"a_b_c_A": [5.23, 5.093, 5.187], "angles_deg": [90.0, 90.0, 99.3]}, "gap_eV": {"r²SCAN+rVV10": 2.85, "r²SCAN": 2.84, "PBEsol": 2.47, "LDA": 2.47, "HSE06": 3.88}, "last_filled_and_first_empty_levels'_shifts_from_the_polar_phase_eV": {"HSE06": [0.01, -0.11]}}, "antipolar orthorhombic (Pbca)": {"search": "PET-MAD relaxed 51 starts, of which 51 kept this phase, and r²SCAN+rVV10 refined 2.", "r²SCAN+rVV10": {"a_b_c_A": [5.247, 5.042, 5.096], "volume_per_cation_site_A3": 33.71, "by_element": {"Sr": {"coordination": 6.9, "bond_A": 2.392, "bader_charge_e": 1.59}, "Hf": {"coordination": 6.7, "bond_A": 2.133, "bader_charge_e": 2.73}, "Zr": {"coordination": 6.7, "bond_A": 2.146, "bader_charge_e": 2.69}, "W": {"coordination": 6.6, "bond_A": 1.982, "bader_charge_e": 3.14}, "O": {"coordination": 3.3, "bond_A": 2.125, "bader_charge_e": -1.33}}}, "r²SCAN": {"a_b_c_A": [5.257, 5.057, 5.112]}, "PBEsol": {"a_b_c_A": [5.24, 5.037, 5.09]}, "LDA": {"a_b_c_A": [5.199, 4.997, 5.046]}, "gap_eV": {"r²SCAN+rVV10": 2.75, "r²SCAN": 2.76, "PBEsol": 2.4, "LDA": 2.38, "HSE06": 3.8}, "last_filled_and_first_empty_levels'_shifts_from_the_polar_phase_eV": {"HSE06": [0.08, -0.12]}}, "tetragonal (P4₂/nmc)": {"search": "PET-MAD relaxed 67 starts, of which 67 kept this phase, and r²SCAN+rVV10 refined 9.", "r²SCAN+rVV10": {"a_b_c_A": [5.257, 5.102, 5.099], "volume_per_cation_site_A3": 34.19, "by_element": {"Sr": {"coordination": 7.7, "bond_A": 2.445, "bader_charge_e": 1.6}, "Hf": {"coordination": 6.4, "bond_A": 2.13, "bader_charge_e": 2.73}, "Zr": {"coordination": 6.4, "bond_A": 2.141, "bader_charge_e": 2.69}, "W": {"coordination": 5.0, "bond_A": 1.875, "bader_charge_e": 3.13}, "O": {"coordination": 3.0, "bond_A": 2.11, "bader_charge_e": -1.33}}, "rms_shift_from_the_pure_phase_A": 0.26, "share_of_Hf_and_Zr_with_eight_bonds_of_those_that_vacancies_allow": 0.57}, "r²SCAN": {"a_b_c_A": [5.31, 5.104, 5.116]}, "PBEsol": {"a_b_c_A": [5.243, 5.096, 5.092]}, "LDA": {"a_b_c_A": [5.132, 5.081, 5.052]}, "gap_eV": {"r²SCAN+rVV10": 3.2, "r²SCAN": 3.28, "PBEsol": 2.82, "LDA": 2.66, "HSE06": 4.26}, "last_filled_and_first_empty_levels'_shifts_from_the_polar_phase_eV": {"HSE06": [-0.06, 0.21]}}, "non-polar orthorhombic (Pbcn)": {"search": "PET-MAD relaxed 51 starts, of which 50 kept this phase, and r²SCAN+rVV10 refined 3.", "not_found": "In r²SCAN+rVV10 it relaxed to a structure nearer to the tetragonal phase. It ended 0.27 Å rms from the pure tetragonal phase, with 0 atoms over 0.7 Å from its sites, and 14% of the way to the polar phase. That end lies at -5.5 meV per formula unit from the polar phase."}}, "r²SCAN+rVV10_structure_of_the_polar_phase": {"cell_A": [[10.533, 0.0, 0.0], [0.0, 10.143, 0.0], [0.0, 0.0, 10.189]], "fractional_positions": {"Sr": "0.0094 0.0053 0.0029; 0.5098 0.5007 0.4985", "Hf": "0.0180 0.0095 0.5002; 0.9857 0.2403 0.7481; 0.0152 0.5093 0.5009; 0.9824 0.7436 0.2569; 0.2683 0.2364 0.4964; 0.2636 0.7469 0.5040; 0.4904 0.2394 0.2510; 0.4838 0.2386 0.7521; 0.5158 0.5061 0.0001; 0.4879 0.7424 0.2487; 0.7381 0.0112 0.7538; 0.7669 0.2462 0.0027; 0.7691 0.2395 0.5021; 0.7677 0.7433 0.9995", "Zr": "0.9855 0.2443 0.2533; 0.0100 0.5077 0.0006; 0.9800 0.7413 0.7488; 0.2355 0.0103 0.2468; 0.2335 0.0104 0.7482; 0.2621 0.2394 0.9931; 0.2328 0.5054 0.7540; 0.2692 0.7434 0.9965; 0.5168 0.0094 0.0011; 0.5140 0.0066 0.4948; 0.7376 0.0122 0.2493; 0.7350 0.5113 0.2496; 0.7330 0.5046 0.7501; 0.7639 0.7430 0.4985", "W": "0.2323 0.5125 0.2497; 0.4868 0.7399 0.7478", "O": "0.1401 0.1611 0.1349; 0.1209 0.1440 0.3773; 0.1316 0.1431 0.6220; 0.1304 0.1586 0.8646; 0.0722 0.4254 0.1946; 0.1913 0.4168 0.4154; 0.0694 0.4082 0.6763; 0.1839 0.4150 0.9344; 0.1479 0.6392 0.1342; 0.1136 0.6434 0.3763; 0.1384 0.6395 0.6244; 0.1125 0.6421 0.8787; 0.0805 0.9002 0.2026; 0.1878 0.9119 0.4391; 0.0700 0.9055 0.6759; 0.1984 0.9022 0.9174; 0.3846 0.1209 0.1241; 0.3697 0.0882 0.3737; 0.3832 0.1075 0.6230; 0.3703 0.1016 0.8749; 0.3108 0.3676 0.1853; 0.4244 0.3143 0.4173; 0.3210 0.3468 0.6694; 0.4285 0.3417 0.9286; 0.3831 0.6016 0.1292; 0.3442 0.6143 0.3623; 0.3867 0.6253 0.6422; 0.3708 0.6092 0.8751; 0.3308 0.8499 0.1637; 0.4362 0.8310 0.4305; 0.3283 0.8423 0.6821; 0.4452 0.8338 0.9131; 0.6338 0.1449 0.1233; 0.6175 0.1421 0.3731; 0.6342 0.1351 0.6258; 0.6125 0.1451 0.8768; 0.5649 0.4074 0.1775; 0.6974 0.3960 0.4132; 0.5749 0.4006 0.7020; 0.6836 0.4154 0.9380; 0.6306 0.6435 0.1190; 0.6282 0.6584 0.3658; 0.6286 0.6599 0.6390; 0.6064 0.6495 0.8707; 0.5704 0.9099 0.1809; 0.6836 0.9145 0.4350; 0.5599 0.8955 0.6897; 0.6857 0.9144 0.9325; 0.8721 0.1234 0.1376; 0.8707 0.1068 0.3796; 0.8874 0.1029 0.6267; 0.8547 0.1228 0.8671; 0.8316 0.3591 0.1675; 0.9425 0.3375 0.4349; 0.8206 0.3412 0.6748; 0.9385 0.3401 0.9274; 0.8888 0.6176 0.1245; 0.8698 0.6032 0.3763; 0.8815 0.6052 0.6230; 0.8601 0.5953 0.8775; 0.8228 0.8477 0.1734; 0.9314 0.8410 0.4302; 0.8141 0.8452 0.6761; 0.9218 0.8233 0.9142"}}, "notes_on_the_results": {"doubts": ["The cell that is listed as tetragonal is so only on average. It has distorted with the cell's own period, and only 57% of the Hf and Zr that could have eight bonds keep them. An undistorted tetragonal phase would lie higher."]}, "run_times": ["one phase's search with PET-MAD, and its r²SCAN+rVV10 relaxations in our DFT code, 20 runs (96 atoms): 147 to 2,963 s each on 8 vCPUs (AMD EPYC 9755, Intel Xeon).", "tighter r²SCAN+rVV10 relaxations of the phases in our DFT code, 12 runs (96 atoms): 59 to 98 s each on 8 vCPUs (AMD EPYC 9755).", "r²SCAN+rVV10 single points in our DFT code, with a search for lower electronic states and Bader charges (96 atoms): 1,694 s on 8 vCPUs (AMD EPYC 9755).", "the phases, bands and saddle relaxed again in r²SCAN, in our DFT code, with steps from PET-MAD (96 atoms): 3,452 s on 8 vCPUs (AMD EPYC 9755).", "tighter r²SCAN relaxations of the phases in our DFT code (96 atoms): 255 s on 8 vCPUs (AMD EPYC 9755).", "r²SCAN single points in our DFT code, with a search for lower electronic states (96 atoms): 1,016 s on 8 vCPUs (AMD EPYC 9755).", "the phases, bands and saddle relaxed again in PBEsol, in our DFT code, with steps from PET-MAD (96 atoms): 1,573 s on 8 vCPUs (AMD EPYC 9755).", "tighter PBEsol relaxations of the phases in our DFT code (96 atoms): 246 s on 8 vCPUs (AMD EPYC 9755).", "PBEsol single points in our DFT code, with a search for lower electronic states (96 atoms): 220 s on 8 vCPUs (AMD EPYC 9755).", "the phases, bands and saddle relaxed again in LDA, in our DFT code, with steps from PET-MAD (96 atoms): 2,673 s on 8 vCPUs (AMD EPYC 9755).", "tighter LDA relaxations of the phases in our DFT code (96 atoms): 209 s on 8 vCPUs (AMD EPYC 9755).", "LDA single points in our DFT code, with a search for lower electronic states (96 atoms): 163 s on 8 vCPUs (AMD EPYC 9755).", "HSE06 single points in our DFT code, with a search for lower electronic states (96 atoms): 71 s on one H100.", "r²SCAN+rVV10 single points in our DFT code, with a search for lower electronic states, 2 runs (96 atoms): 237 to 341 s each on 8 vCPUs (AMD EPYC 9755)."]}